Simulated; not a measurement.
{"material": "amorphous SiO₂/largely crystalline HfO₂ with an oxide layer of 75% Zr and 25% Nb", "family": "dipole layers between amorphous silica and largely crystalline hafnia", "design": {"dopant": "Nb", "codopant": "Zr", "share": 75}, "added_cations_1e14_per_cm2": {"Nb": 1.81, "Zr": 5.44}, "method": "Learned potentials made this structure. NEP89 quenched the two films, and PET-MAD relaxed them, and then, with every mass set to 25 u, melted the middle of the stack at 5000 K, held it at 3200 K for 4.5 ps, cooled it to 1400 K in 9 ps and then to 100 K, and relaxed it. r²SCAN at 500 eV (PAW, Γ point, dipole correction) then relaxed it for up to 12 steps, towards 0.12 eV/Å. Atoms tagged 0 stayed where the potentials put them, and those tagged 2 moved as one body. The undoped stacks' and crystalline oxides' values were calculated beforehand in the DFT code, with the same PAW files. A threshold shift is the vacuum step of a blank, which is the same stack with a layer of HfO₂, less this stack's.", "check_against_measurements": "This method missed its check: for six elements, differences between mean shifts were 0.32 V off, where 0.25 was allowed and predicting no change gives 0.44. That supports a large change's direction, and not its size. The other quantities are unchecked. No measured shift was compared for Nb. No measured shift was compared for Zr.", "limits": "There is no silicon channel, gate metal or fixed charge, and the layer was put at the interface by hand. The potentials have no explicit long-range electrostatics. PET-MAD's energies favour large dipoles more than r²SCAN's do, so it probably exaggerates differences between layers. The slab's free faces can set its gap. The melt's height is fixed by an assumed volume for each oxide, which the added thickness mostly repeats.", "note": "This is one small glass. Its step scatters from glass to glass by 0.6 to 1.2 V, depending on the layer, so only the mean of many is a prediction. A state's shares are as the DFT code divides it among the atoms, and another division would give other shares.", "zero_of_the_shifts": "The blank only adds HfO₂ to HfO₂, which should shift nothing, yet its vacuum step lies 0.26 ± 0.05 V from that of the stack with no layer, for an unknown cause. So the zero of these shifts is unsure by about that much, and those from the blank were mostly more negative than the measured ones. This layer's mean shift is negative from the blank and positive from the stack with no layer, so the calculation doesn't show which way it moves a threshold.", "threshold_shift_of_all_cells_V": {"mean": -0.087, "standard_error": 0.065, "cells": 128, "mean_from_the_stack_with_no_layer": 0.178}, "r2SCAN": {"vacuum_step_hafnia_less_silica_eV": -1.004, "slab_gap_eV": 3.734, "highest_filled_state_shares": {"O": 0.95, "Si": 0.01, "Hf": 0.01, "Zr": 0.03, "Nb": 0.0}, "lowest_empty_state_shares": {"O": 0.31, "Si": 0.0, "Hf": 0.04, "Zr": 0.08, "Nb": 0.56}, "threshold_shift_V": -0.584, "largest_force_left_eV_per_angstrom": 0.303, "dopants": {"Nb": {"effective_coordination_number": 4.57, "oxygen_bond_angstrom": 1.925, "share_of_its_oxygens_on_Si": 0.1, "share_of_its_oxygens_on_Hf": 0.5}, "Zr": {"effective_coordination_number": 5.66, "oxygen_bond_angstrom": 2.11, "share_of_its_oxygens_on_Si": 0.17, "share_of_its_oxygens_on_Hf": 0.43}}, "Si_O_Si_bridges": 46, "oxygens_on_one_Si": 4, "O_O_bonds": 0}, "structure_from_the_learned_potentials": {"cell_angstrom": [10.5, 10.5, 29.0], "elements": "O Si O O Si O O O O O O O Si Si O O Si Si O O Si O O O O O O Si Si O Si Si O Si Si Si O Si O O O Si Si O O O O O Si Si O O Si Si O O O O O O Si O O O O Si O O O O Si O O O O Hf O O Hf O O O O O O O Hf O O O O O O Hf O O O O Hf O O O Hf Hf O O Hf Hf O O O O O O O O Hf O Hf O Hf Hf O Hf O Hf O Hf O Hf Hf O Hf O O Hf O Hf Hf O O Hf O Hf Zr O Zr O Zr O O Nb O O O O O O O Zr O O Zr O Zr O Nb O O", "tags": "1110101000100111000001001001111110110001010111110001001000010100101100101222221122111122212121221122121111222111111212221222212121112121222112111111111111111111111111111", "positions_angstrom": [[2.036, 5.069, 9.793], [1.212, 7.354, 11.288], [0.34, 0.966, 10.312], [10.174, 3.996, 5.03], [4.764, 1.47, 11.333], [6.128, 1.006, 5.508], [5.479, 1.484, 9.873], [4.032, 7.667, 8.131], [0.287, 7.834, 7.346], [8.171, 8.088, 7.696], [5.27, 0.349, 12.34], [9.475, 1.37, 5.421], [5.433, 10.312, 6.402], [3.094, 3.999, 9.243], [9.636, 9.117, 9.646], [8.846, 10.231, 11.68], [9.619, 8.668, 8.096], [2.504, 10.096, 6.664], [2.319, 4.42, 5.409], [2.261, 8.677, 5.862], [0.765, 8.012, 5.802], [6.864, 7.103, 9.72], [1.303, 0.606, 6.291], [10.314, 9.224, 5.191], [8.057, 7.574, 11.966], [5.412, 8.695, 6.085], [7.575, 3.194, 5.332], [0.767, 4.572, 10.665], [3.924, 8.277, 11.933], [4.405, 4.251, 10.162], [6.739, 6.887, 11.315], [9.353, 0.178, 10.188], [10.098, 4.124, 9.643], [4.936, 7.294, 6.827], [5.115, 4.413, 11.604], [1.677, 1.908, 10.615], [6.409, 2.52, 7.634], [6.594, 1.3, 8.696], [6.242, 6.45, 7.274], [2.317, 2.559, 9.249], [8.523, 5.543, 8.254], [9.125, 8.762, 12.366], [10.264, 0.127, 6.075], [8.097, 0.987, 9.416], [1.141, 3.213, 11.488], [2.67, 7.232, 11.98], [6.511, 5.27, 11.48], [5.397, 7.554, 11.975], [9.132, 2.937, 5.739], [0.816, 5.0, 5.662], [6.099, 10.469, 7.885], [1.658, 7.825, 9.756], [6.217, 2.586, 6.009], [9.75, 4.507, 8.128], [0.401, 5.933, 11.441], [9.269, 3.171, 7.343], [0.504, 5.069, 7.26], [4.152, 6.164, 5.951], [0.719, 6.55, 5.098], [3.835, 9.013, 10.469], [3.755, 4.588, 6.181], [4.359, 4.924, 12.924], [2.544, 9.824, 8.256], [3.454, 4.271, 7.745], [0.177, 8.357, 12.039], [7.463, 6.754, 8.267], [3.087, 1.37, 11.293], [5.35, 2.851, 12.072], [3.888, 0.28, 6.261], [4.923, 3.544, 5.683], [3.015, 8.526, 9.134], [9.679, 10.195, 7.538], [9.087, 9.53, 18.314], [2.777, 2.441, 21.95], [0.052, 2.433, 22.144], [4.182, 7.682, 22.44], [2.81, 0.684, 23.901], [8.061, 0.685, 23.901], [10.223, 4.331, 18.092], [3.903, 9.456, 18.556], [0.045, 5.929, 22.149], [8.055, 4.184, 23.916], [9.16, 4.266, 20.217], [5.776, 4.141, 16.602], [8.359, 0.555, 16.05], [1.358, 7.616, 20.079], [9.428, 4.18, 22.44], [2.805, 4.181, 23.91], [0.371, 0.678, 23.96], [4.628, 7.552, 16.738], [2.769, 5.927, 21.953], [6.6, 2.22, 18.098], [8.019, 5.927, 21.954], [7.812, 5.956, 19.844], [8.028, 2.443, 21.954], [0.052, 9.428, 22.141], [9.197, 0.654, 20.314], [3.893, 7.5, 20.198], [1.519, 2.432, 23.532], [8.058, 7.68, 23.905], [9.196, 7.696, 20.248], [5.617, 7.687, 23.97], [5.201, 7.828, 18.579], [10.485, 0.588, 18.638], [1.146, 9.417, 18.34], [6.664, 4.112, 19.975], [4.181, 4.184, 22.44], [6.77, 2.435, 23.537], [5.298, 9.432, 22.148], [6.38, 5.963, 18.251], [3.68, 5.5, 18.182], [9.073, 6.11, 18.187], [6.681, 7.695, 20.082], [5.824, 1.97, 14.831], [0.822, 4.18, 16.46], [0.367, 7.681, 23.965], [5.225, 4.132, 18.573], [5.621, 0.684, 23.962], [9.433, 7.678, 22.437], [5.614, 4.184, 23.969], [7.752, 9.464, 19.858], [4.187, 0.686, 22.436], [2.806, 7.68, 23.907], [6.765, 5.933, 23.54], [5.302, 2.436, 22.147], [7.926, 2.431, 19.821], [5.295, 5.935, 22.154], [2.468, 9.378, 19.882], [2.776, 9.431, 21.952], [2.46, 5.872, 19.801], [10.42, 7.783, 18.519], [9.502, 2.358, 18.44], [1.518, 9.428, 23.532], [1.376, 0.756, 20.101], [8.028, 9.431, 21.953], [2.562, 2.434, 19.867], [0.364, 4.179, 23.966], [9.438, 0.68, 22.435], [6.768, 9.432, 23.534], [3.929, 0.758, 20.31], [5.879, 9.267, 14.936], [1.514, 5.928, 23.536], [10.206, 8.358, 16.393], [5.175, 0.622, 18.646], [5.334, 3.983, 14.482], [2.838, 1.06, 14.705], [7.318, 5.586, 16.335], [3.868, 4.173, 20.331], [4.707, 7.532, 14.831], [1.553, 1.586, 17.572], [6.677, 0.737, 20.109], [2.976, 1.848, 16.339], [2.904, 6.507, 15.011], [3.454, 3.634, 15.713], [7.621, 7.624, 16.267], [8.49, 4.018, 16.938], [6.379, 9.484, 18.287], [3.794, 8.959, 13.401], [8.927, 8.979, 13.965], [4.807, 0.211, 14.294], [1.363, 4.031, 19.502], [7.394, 3.934, 14.739], [7.422, 2.381, 16.145], [4.444, 0.707, 16.639], [2.424, 5.375, 16.459], [1.187, 6.186, 18.038], [8.651, 9.098, 15.826], [3.934, 2.498, 18.347], [5.992, 5.996, 14.766]]}, "structure_after_r2SCAN": {"cell_angstrom": [10.5, 10.5, 29.0], "elements": "O Si O O Si O O O O O O O Si Si O O Si Si O O Si O O O O O O Si Si O Si Si O Si Si Si O Si O O O Si Si O O O O O Si Si O O Si Si O O O O O O Si O O O O Si O O O O Si O O O O Hf O O Hf O O O O O O O Hf O O O O O O Hf O O O O Hf O O O Hf Hf O O Hf Hf O O O O O O O O Hf O Hf O Hf Hf O Hf O Hf O Hf O Hf Hf O Hf O O Hf O Hf Hf O O Hf O Hf Zr O Zr O Zr O O Nb O O O O O O O Zr O O Zr O Zr O Nb O O", "tags": "1110101000100111000001001001111110110001010111110001001000010100101100101222221122111122212121221122121111222111111212221222212121112121222112111111111111111111111111111", "positions_angstrom": [[2.04, 5.024, 9.788], [1.272, 7.28, 11.241], [0.347, 0.932, 10.321], [10.174, 3.996, 5.03], [4.777, 1.391, 11.354], [6.128, 1.006, 5.508], [5.488, 1.469, 9.886], [4.032, 7.667, 8.131], [0.287, 7.834, 7.346], [8.171, 8.088, 7.696], [5.239, 0.253, 12.347], [9.475, 1.37, 5.421], [5.433, 10.312, 6.402], [3.108, 3.962, 9.244], [9.641, 9.1, 9.646], [8.889, 10.161, 11.711], [9.619, 8.668, 8.096], [2.504, 10.096, 6.664], [2.319, 4.42, 5.409], [2.261, 8.677, 5.862], [0.765, 8.012, 5.802], [6.853, 7.125, 9.701], [1.303, 0.606, 6.291], [10.314, 9.224, 5.191], [8.138, 7.498, 11.914], [5.412, 8.695, 6.085], [7.575, 3.194, 5.332], [0.773, 4.526, 10.662], [3.965, 8.188, 11.883], [4.404, 4.214, 10.193], [6.811, 6.824, 11.278], [9.354, 0.148, 10.213], [10.102, 4.105, 9.635], [4.936, 7.294, 6.827], [5.19, 4.382, 11.592], [1.691, 1.867, 10.614], [6.409, 2.52, 7.634], [6.594, 1.3, 8.696], [6.242, 6.45, 7.274], [2.333, 2.521, 9.247], [8.523, 5.543, 8.254], [9.22, 8.673, 12.345], [10.264, 0.127, 6.075], [8.093, 0.961, 9.438], [1.151, 3.171, 11.481], [2.753, 7.091, 11.867], [6.607, 5.196, 11.371], [5.454, 7.454, 11.96], [9.132, 2.937, 5.739], [0.816, 5.0, 5.662], [6.099, 10.469, 7.885], [1.674, 7.787, 9.712], [6.217, 2.586, 6.009], [9.75, 4.507, 8.128], [0.418, 5.891, 11.431], [9.269, 3.171, 7.343], [0.504, 5.069, 7.26], [4.152, 6.164, 5.951], [0.719, 6.55, 5.098], [3.863, 8.971, 10.452], [3.755, 4.588, 6.181], [4.609, 4.923, 12.98], [2.544, 9.824, 8.256], [3.454, 4.271, 7.745], [0.274, 8.324, 11.972], [7.463, 6.754, 8.267], [3.1, 1.343, 11.298], [5.39, 2.798, 12.08], [3.888, 0.28, 6.261], [4.923, 3.544, 5.683], [3.019, 8.518, 9.12], [9.679, 10.195, 7.538], [9.405, 8.977, 18.091], [3.137, 1.892, 21.731], [0.411, 1.884, 21.926], [4.541, 7.134, 22.221], [3.169, 0.136, 23.682], [8.421, 0.136, 23.682], [10.646, 3.764, 17.931], [4.223, 8.917, 18.239], [0.405, 5.381, 21.93], [8.415, 3.635, 23.697], [9.542, 3.751, 19.956], [6.348, 3.595, 16.439], [8.751, 0.118, 15.997], [1.724, 7.06, 19.845], [9.788, 3.631, 22.221], [3.165, 3.633, 23.692], [0.73, 0.129, 23.741], [4.627, 6.758, 16.517], [3.129, 5.378, 21.734], [6.984, 1.683, 17.887], [8.378, 5.379, 21.736], [8.174, 5.444, 19.621], [8.388, 1.895, 21.736], [0.412, 8.879, 21.922], [9.508, 0.093, 20.106], [4.262, 7.02, 19.972], [1.879, 1.884, 23.313], [8.418, 7.132, 23.686], [9.536, 7.15, 20.027], [5.977, 7.139, 23.751], [5.497, 7.269, 18.284], [10.849, 0.057, 18.528], [1.472, 8.893, 18.165], [7.049, 3.591, 19.763], [4.541, 3.635, 22.221], [7.13, 1.887, 23.318], [5.658, 8.883, 21.929], [6.757, 5.464, 18.012], [4.084, 4.994, 18.102], [9.437, 5.553, 17.964], [6.992, 7.165, 19.828], [6.232, 1.53, 14.655], [1.684, 3.378, 16.539], [0.727, 7.132, 23.746], [5.618, 3.631, 18.373], [5.981, 0.135, 23.744], [9.793, 7.13, 22.218], [5.974, 3.635, 23.75], [8.04, 8.924, 19.633], [4.547, 0.137, 22.217], [3.166, 7.132, 23.688], [7.125, 5.384, 23.321], [5.662, 1.888, 21.928], [8.259, 1.87, 19.6], [5.654, 5.387, 21.935], [2.844, 8.838, 19.657], [3.136, 8.882, 21.733], [2.818, 5.299, 19.649], [10.782, 7.232, 18.315], [9.862, 1.833, 18.271], [1.878, 8.879, 23.313], [1.696, 0.167, 20.021], [8.388, 8.882, 21.734], [2.894, 1.869, 19.649], [0.724, 3.631, 23.747], [9.798, 0.131, 22.216], [7.128, 8.884, 23.315], [4.271, 0.208, 20.028], [5.836, 8.77, 14.91], [1.874, 5.379, 23.317], [10.577, 7.788, 16.214], [5.481, 0.092, 18.333], [5.76, 3.596, 14.311], [2.946, 0.938, 14.691], [7.792, 5.109, 16.125], [4.251, 3.612, 20.152], [4.845, 7.021, 14.54], [1.961, 1.115, 17.692], [6.989, 0.187, 19.863], [3.117, 1.788, 16.269], [2.982, 6.191, 14.739], [4.0, 3.433, 15.546], [7.943, 7.188, 16.138], [9.113, 3.514, 16.554], [6.683, 8.942, 18.019], [3.814, 8.778, 13.367], [9.11, 8.75, 13.949], [4.906, -0.126, 14.363], [1.716, 3.528, 19.429], [7.786, 3.572, 14.497], [7.829, 1.93, 15.928], [4.625, 0.432, 16.426], [2.943, 5.129, 16.301], [1.52, 5.616, 17.798], [9.022, 8.652, 15.842], [4.276, 2.084, 18.133], [6.32, 5.603, 14.724]]}, "run_times": ["melt and quench of 2 cells with the learned potential PET-MAD, 64 runs (169 atoms): 2,537 to 5,374 s each on 4 vCPUs (AMD EPYC, Intel Xeon).", "r²SCAN relaxation, 128 runs (169 atoms): 93 to 1,081 s each on 16 vCPUs (AMD EPYC, Intel Xeon).", "HSE06 single point, 4 runs (169 atoms): 486 to 819 s each on 16 vCPUs (AMD EPYC, Intel Xeon)."]}